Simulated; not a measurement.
{"formula": "Ca3Fe2Zr2SiO12", "space_group": "I4_1/acd", "property": "effective masses", "method": {"name": "r²SCAN+U without spin–orbit coupling or phonons, as the bare bands' conductivity masses, averaged over each edge's carriers at 300 K", "program": "The DFT code and BoltzTraP2 26.3.1"}, "notes": ["A carrier's mass is the harmonic mean over directions.", "The distance to the next band is the least at one k-point, among the states within 0.1 eV of the edge.", "The moments are held in their order, which a real crystal may have lost at 300 K. Another order, even of nearly the same energy, can halve or double a heavy mass.", "Values are capped at 50 mₑ. A heavier mass is only rough, and the interpolation's noise can make it far too light.", "These masses can depend strongly on the U, and with the same U two codes differed by a quarter in one of our tests. Real carriers in such a crystal may hop as small polarons, which are left out.", "Coordinates of k are in the reciprocal axes of the conventional cell.", "The remaining notes are on the crystal's structure and ground state.", "In our tests on oxides, the gap in r²SCAN with a U missed measured ones by 0.5 eV on average, and was about as often too wide as too narrow.", "r²SCAN+U can choose the wrong magnetic order, or give one to a crystal that really has none."], "caution": "Some of these results are doubtful; see the notes after them.", "structure": {"origin_choice": 2, "cell": {"a": 12.705, "c": 12.468}, "sites": [["Ca", "8b", 0, 0.25, 0.125], ["Ca", "16e", 0.1243, 0, 0.25], ["Fe", "16e", 0.3742, 0, 0.25], ["Zr", "16c", 0, 0, 0], ["Si", "8a", 0, 0.25, 0.375], ["O", "32g", 0.028, 0.0587, 0.6529], ["O", "32g", 0.0433, 0.1572, 0.9553], ["O", "32g", 0.1519, 0.0259, 0.4474]], "relaxed_in": "r²SCAN+U (U = 2.5 eV on Fe)", "starting_structure": "a calculated one from the Materials Project"}, "values": {"electron_mass_mₑ": 38, "electron_masses_by_direction_mₑ": {"in the ab plane": "over 50", "along c": 13}, "electron_density_of_states_mass_mₑ": 16, "effective_density_of_conduction_states_at_300_K_per_cm3": 1.6e+21, "conduction_bottom_at": "zone-boundary point k = (0.5, 0.5, 0)", "distance_to_the_next_conduction_band_of_its_spin_eV": 0.0, "hole_mass_mₑ": 17, "hole_masses_by_direction_mₑ": {"in the ab plane": 44, "along c": 7.9}, "hole_density_of_states_mass_mₑ": 13, "effective_density_of_valence_states_at_300_K_per_cm3": 1.2e+21, "valence_top_at": "zone-boundary point k = (0.5, 0, 0.5)", "distance_to_the_next_valence_band_of_its_spin_eV": 0.0}, "ground_state": {"method": "r²SCAN+U", "program": "dft", "energy_above_hull_meV_per_atom": 0, "magnetic_order": "antiferromagnetic"}, "notes_on_the_results": {"notes": ["The conduction band comes within 0.02 eV of its bottom at Γ too.", "Electrons, whose edge lies at the zone-boundary point k = (0.5, 0.5, 0): 430 mₑ in the ab plane and 13.4 along c, with a harmonic mean of 37.8. Their band comes within 0.02 eV of that edge at Γ, where the gap counts as direct. Their density-of-states mass, with all bands and valleys, is 15.8 mₑ. At the edge's own wavevector, the next band of its spin lies 0.09 eV higher. Among the states within 0.1 eV of the edge, that vertical distance falls to zero.", "The valence band comes within 0.02 eV of its top at Γ too.", "The interpolation failed our checks on a uniform k-mesh of 64 points, so these masses are from one of 192, with any finer points near the band edges."], "on_the_method": {"known_error": "We have no test on magnets or on bands as narrow as its electrons' and holes', whose masses depend strongly on the functional and the U, and whose real carriers often hop as small polarons."}}, "run_times": {"this_property": ["r²SCAN+U single point with band energies, 25 runs (80 atoms, 45 k-points, spin-polarised): from 3.9 min (bands at 36 k-points) to 18 min (bands at 127 k-points) on 16 vCPUs (Intel Xeon), summing to 5.1 h.", "BoltzTraP2, band interpolation and Boltzmann transport, 2 runs (80 atoms, 50 bands): 8 s (271 irreducible k-points) and 33 s (817 irreducible k-points) on 4 vCPUs.", "Together these used 82 vCPU-hours."]}}